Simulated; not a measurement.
{"material": "CdPSe₃ on PtTeSe", "family": "stacked monolayers of unlike semiconductors", "design": {"first": "PtTeSe", "second": "CdPSe3"}, "what": "The band offsets of one monolayer on another. The barrier for an electron is the second sheet's conduction edge less the first's, and for a hole the first's valence edge less the second's. Where a sheet's two faces are of different elements, the one named last faces the other sheet. A polar sheet's free structure may be given either way up. No sheet's stability was tested. Structures are Cartesian, in Å.", "method": "Each free sheet is relaxed in r²SCAN+rVV10 within its structure type, after a rough relaxation in PBEsol. Its band edges against the vacuum are HSE06's, with r²SCAN's shift by spin–orbit coupling. A slightly strained common cell, relaxed in r²SCAN+rVV10, adds the dipole that joining makes. It stands for a twisted or incommensurate stack, on which the spacing and binding depend. The sheets' mixing of states and screening of each other are left out, as are excitons, and an alloy is one ordered cell. All is in VASP, without spin polarisation.", "check_against_measurements": {"summary": "No barrier for electrons was scored against a measurement in this family. Five between dichalcogenides of Mo, W or Pt were missed by 0.07 eV on average (Baranowski 2017, Li 2021, Catanzaro 2023, Zhao 2024, Zhang 2025). The one that was found for another sheet, from MoS₂ into BN, is converted from two measurements for holes that disagree (Xing 2020, Huberich 2026), and the calculation is 1.3 eV under their mean. The barrier for holes failed its check, mostly through doubtful measurements that it missed by up to 2.8 eV, as from WSe₂ into SnS₂ (Zribi 2019). It was 0.4 to 0.5 eV too small into BN from three dichalcogenides (Ulstrup 2019, Sushko 2020, Magorrian 2022), and 0.4 too large from MoSe₂ into PbI₂ (Xiao 2020). From WS₂ into GaS it is 0.97 eV, against 0.58 for stoichiometric GaS and 0.92 for a sulphur-poor film (Lu 2021). The least change below is a guess from those misses. No binding energy was checked.", "properties": {"barrier for electrons": {"bar": "unchecked", "least_change_taken_as_resolved": "0.6 eV"}}, "failed": {"barrier for holes": "an error in a change of 1.12 eV, against a bar of 0.35 and 1.07 for predicting no change, mostly through three doubtful measurements among nine"}}, "caution": "Some of these results are doubtful; see the notes after them.", "first": {"name": "PtTeSe", "formula": "PtTeSe", "structure_type": "octahedra, like CdI₂", "edges_against_the_facing_vacuum_eV": {"r2SCAN": {"valence": -5.848, "conduction": -4.722}, "HSE06": {"valence": -5.997, "conduction": -4.565}, "HSE06_with_spin_orbit_shift": {"valence": -5.727, "conduction": -4.596}}, "edges_in_this_cell's_zone": ["Γ", "0.82 Å⁻¹ from Γ"], "gap_eV": 1.131, "least_direct_gap_eV": 1.656, "vacuum_rise_from_far_to_facing_side_eV": 0.883, "before_relaxing": {"symbols": ["Se", "Pt", "Te"], "cell": [[3.6608, 0.0, 0.0], [-1.8304, 3.170346, 0.0], [0.0, 0.0, 17.188142]], "positions": [[-0.0, 2.113564, 7.0], [0.0, 0.0, 8.444454], [1.8304, 1.056782, 10.188142]]}, "relaxed": {"symbols": ["Se", "Pt", "Te"], "cell": [[3.832608, 0.0, 0.0], [-1.916304, 3.319136, 0.0], [0.0, 0.0, 16.727501]], "positions": [[-0.0, 2.212757, 7.0], [-0.0, 0.0, 8.309944], [1.916304, 1.106379, 9.727501]]}}, "second": {"name": "CdPSe3", "formula": "CdPSe3", "structure_type": "a honeycomb of cations around pairs of P, like FePS₃", "edges_against_the_facing_vacuum_eV": {"r2SCAN": {"valence": -5.884, "conduction": -4.01}, "HSE06": {"valence": -6.225, "conduction": -3.851}, "HSE06_with_spin_orbit_shift": {"valence": -6.217, "conduction": -3.848}}, "edges_in_this_cell's_zone": ["K", "Γ"], "gap_eV": 2.368, "least_direct_gap_eV": 2.608, "vacuum_rise_from_far_to_facing_side_eV": 0.0, "before_relaxing": {"symbols": ["Cd", "Cd", "Se", "Se", "Se", "Se", "Se", "Se", "P", "P"], "cell": [[6.65399, 0.0, 0.0], [-3.326995, 5.762524, 0.0], [0.0, 0.0, 17.541777]], "positions": [[0.0, 0.0, 8.876897], [3.326995, 1.920841, 8.66488], [-1.003358, 1.968342, 7.0], [1.120682, 2.036079, 10.541777], [-1.120682, 5.647286, 7.0], [-2.124039, 3.773946, 10.541777], [1.003358, 5.715023, 10.541777], [2.124039, 3.90942, 7.0], [0.0, 3.841683, 7.637101], [0.0, 3.841683, 9.904676]]}, "relaxed": {"symbols": ["Cd", "Cd", "Se", "Se", "Se", "Se", "Se", "Se", "P", "P"], "cell": [[6.523914, 1e-06, 0.0], [-3.261958, 5.649875, 0.0], [0.0, 0.0, 17.546954]], "positions": [[0.0, 0.0, 8.832811], [3.261957, 1.883292, 8.714143], [-1.013118, 1.935481, 7.0], [1.079222, 1.973647, 10.546954], [-1.079223, 5.559521, 7.0], [-2.09234, 3.728418, 10.546954], [1.013117, 5.597686, 10.546954], [2.09234, 3.804749, 7.0], [-0.0, 3.766584, 7.644017], [-0.0, 3.766584, 9.902937]]}}, "alignment": "type I, with both carriers lowest in PtTeSe", "barriers_from_first_into_second_eV": {"electron": 0.6, "hole": 0.637}, "stack": {"principal_strains": [[-0.0275, -0.0275], [0.03, 0.03]], "spacing_A": 3.442, "rigid_binding_meV_per_A2": 13.75, "rise_of_second_sheet_by_the_dipole_eV": -0.147, "before_relaxing": {"symbols": ["Se", "Pt", "Te", "Se", "Pt", "Te", "Se", "Pt", "Te", "Se", "Pt", "Te", "Se", "Pt", "Te", "Se", "Pt", "Te", "Se", "Pt", "Te", "Se", "Pt", "Te", "Se", "Pt", "Te", "Se", "Pt", "Te", "Se", "Pt", "Te", "Se", "Pt", "Te", "Se", "Pt", "Te", "Cd", "Cd", "Se", "Se", "Se", "Se", "Se", "Se", "P", "P", "Cd", "Cd", "Se", "Se", "Se", "Se", "Se", "Se", "P", "P", "Cd", "Cd", "Se", "Se", "Se", "Se", "Se", "Se", "P", "P", "Cd", "Cd", "Se", "Se", "Se", "Se", "Se", "Se", "P", "P"], "cell": [[13.438775, 0.0, 0.0], [6.719387, 11.63832, 0.0], [0.0, 0.0, 23.550455]], "positions": [[11.888146, 9.250973, 9.727501], [10.337519, 10.743065, 8.417557], [9.820643, 8.654135, 7.0], [15.506278, 8.355717, 9.727501], [13.95565, 9.847809, 8.417557], [13.438775, 7.75888, 7.0], [5.685635, 7.460462, 9.727501], [17.573782, 8.952554, 8.417557], [17.056906, 6.863624, 7.0], [9.303767, 6.565206, 9.727501], [7.753139, 8.057298, 8.417557], [7.236263, 5.968369, 7.0], [12.921898, 5.669951, 9.727501], [11.371271, 7.162043, 8.417557], [10.854395, 5.073114, 7.0], [3.101255, 4.774696, 9.727501], [14.989402, 6.266788, 8.417557], [14.472527, 4.177858, 7.0], [6.719387, 3.87944, 9.727501], [5.168759, 5.371532, 8.417557], [4.651884, 3.282603, 7.0], [10.337519, 2.984185, 9.727501], [8.786891, 4.476277, 8.417557], [8.270015, 2.387347, 7.0], [13.95565, 2.088929, 9.727501], [12.405023, 3.581022, 8.417557], [11.888147, 1.492092, 7.0], [4.135007, 1.193674, 9.727501], [2.58438, 2.685766, 8.417557], [2.067504, 0.596837, 7.0], [7.753139, 0.298419, 9.727501], [6.202511, 1.790511, 8.417557], [12.405023, 11.339901, 7.0], [18.090658, 11.041483, 9.727501], [9.820643, 0.895255, 8.417557], [16.023154, 10.444646, 7.0], [8.270015, 10.146228, 9.727501], [0.0, 0.0, 8.417557], [6.202511, 9.549391, 7.0], [3.669693, 5.98916, 14.717644], [3.669693, 2.10972, 14.836312], [5.917828, 5.896098, 16.550455], [4.874355, 4.010131, 13.003501], [9.18442, 4.088749, 16.550455], [8.07286, 5.935406, 13.003501], [8.140945, 2.202782, 13.003501], [5.985913, 2.163473, 16.550455], [7.029387, 4.049439, 15.906438], [7.029387, 4.049439, 13.647518], [10.389081, 5.98916, 14.717644], [10.38908, 2.10972, 14.836312], [12.637216, 5.896098, 16.550455], [11.593743, 4.010131, 13.003501], [15.903807, 4.088749, 16.550455], [14.792248, 5.935406, 13.003501], [14.860333, 2.202782, 13.003501], [12.705301, 2.163473, 16.550455], [13.748775, 4.049439, 15.906438], [13.748775, 4.049439, 13.647518], [0.31, 0.17, 14.717644], [7.029387, 7.92888, 14.836312], [9.277522, 11.715258, 16.550455], [8.234049, 9.829291, 13.003501], [12.544113, 9.907909, 16.550455], [11.432554, 11.754566, 13.003501], [11.500639, 8.021942, 13.003501], [9.345607, 7.982633, 16.550455], [10.389081, 9.868599, 15.906438], [10.389081, 9.868599, 13.647518], [7.029387, 0.17, 14.717644], [13.748774, 7.92888, 14.836312], [15.996909, 11.715258, 16.550455], [14.953436, 9.829291, 13.003501], [19.2635, 9.907909, 16.550455], [18.151941, 11.754566, 13.003501], [18.220026, 8.021942, 13.003501], [16.064994, 7.982633, 16.550455], [17.108468, 9.868599, 15.906438], [17.108468, 9.868599, 13.647518]]}, "relaxed": {"symbols": ["Se", "Pt", "Te", "Se", "Pt", "Te", "Se", "Pt", "Te", "Se", "Pt", "Te", "Se", "Pt", "Te", "Se", "Pt", "Te", "Se", "Pt", "Te", "Se", "Pt", "Te", "Se", "Pt", "Te", "Se", "Pt", "Te", "Se", "Pt", "Te", "Se", "Pt", "Te", "Se", "Pt", "Te", "Cd", "Cd", "Se", "Se", "Se", "Se", "Se", "Se", "P", "P", "Cd", "Cd", "Se", "Se", "Se", "Se", "Se", "Se", "P", "P", "Cd", "Cd", "Se", "Se", "Se", "Se", "Se", "Se", "P", "P", "Cd", "Cd", "Se", "Se", "Se", "Se", "Se", "Se", "P", "P"], "cell": [[13.438775, 0.0, 0.0], [6.719387, 11.63832, 0.0], [0.0, 0.0, 23.776767]], "positions": [[11.893808, 9.259612, 9.848384], [10.340756, 10.748397, 8.486445], [9.825537, 8.658114, 7.003669], [15.507529, 8.344242, 9.854784], [13.960077, 9.847772, 8.493363], [13.442471, 7.758714, 7.006363], [5.694618, 7.453095, 9.845176], [17.573927, 8.944172, 8.487456], [17.053577, 6.854349, 7.004199], [9.312156, 6.570239, 9.852424], [7.756201, 8.055112, 8.48391], [7.236583, 5.962621, 7.006699], [12.918631, 5.673684, 9.856684], [11.372794, 7.166434, 8.491269], [10.851477, 5.078741, 7.006643], [3.100077, 4.774249, 9.858683], [14.987418, 6.26338, 8.493826], [14.465491, 4.179082, 7.003282], [6.721626, 3.881292, 9.855216], [5.169523, 5.367893, 8.49234], [4.650349, 3.280728, 7.008061], [10.335583, 2.981424, 9.85722], [8.787105, 4.475698, 8.496713], [8.268928, 2.389438, 7.011274], [13.942769, 2.08706, 9.839185], [12.39892, 3.583895, 8.490716], [11.879514, 1.498079, 7.002735], [4.128063, 1.20503, 9.849555], [2.580783, 2.688985, 8.489467], [2.069399, 0.60152, 7.001233], [7.750896, 0.296635, 9.860006], [6.202229, 1.792415, 8.495917], [12.412185, 11.341588, 7.008526], [18.090408, 11.029244, 9.834345], [9.817384, 0.893927, 8.492388], [16.026, 10.441654, 7.006545], [8.267299, 10.152449, 9.827879], [-0.00333, -4.7e-05, 8.474385], [6.200134, 9.542485, 7.0], [3.669537, 5.986598, 14.964968], [3.669757, 2.113737, 15.086549], [5.94323, 5.862612, 16.767967], [4.909733, 4.016561, 13.28095], [9.143874, 4.083974, 16.76482], [8.053132, 5.895891, 13.279274], [8.112207, 2.235358, 13.276913], [6.001965, 2.198989, 16.766519], [7.028859, 4.047794, 16.150497], [7.026578, 4.049026, 13.90328], [10.38892, 5.989847, 14.966512], [10.386486, 2.109531, 15.086073], [12.66107, 5.863118, 16.769646], [11.642726, 4.009526, 13.275631], [2.424513, 4.087482, 16.773435], [14.781979, 5.903714, 13.283233], [1.416067, 2.237418, 13.307723], [12.722815, 2.203375, 16.768465], [13.75119, 4.05229, 16.155639], [13.753963, 4.054916, 13.907808], [0.310794, 0.172619, 14.979576], [7.029862, 7.924166, 15.089697], [2.587241, 0.04353, 16.771023], [8.270933, 9.825262, 13.319632], [12.506961, 9.902021, 16.770813], [4.698964, 0.066803, 13.284762], [11.469933, 8.036599, 13.295823], [9.363143, 8.017754, 16.775035], [10.39216, 9.865221, 16.160786], [10.393503, 9.861142, 13.916227], [7.032841, 0.170444, 14.966985], [13.748599, 7.926621, 15.086548], [9.300042, 0.045126, 16.776767], [14.990237, 9.847733, 13.289663], [5.781746, 9.900312, 16.770828], [11.41767, 0.096935, 13.31755], [4.749949, 8.06693, 13.279635], [16.08129, 8.018178, 16.766596], [17.105611, 9.871231, 16.159134], [17.104223, 9.875162, 13.913202]]}}, "notes_on_the_results": {"warnings": ["One barrier is too near zero for this method to settle the type of alignment."]}, "run_times": ["r²SCAN+rVV10 relaxation of a free sheet in VASP, on 8×8 k-points (3 atoms): 278 s on 16 vCPUs (AMD EPYC).", "r²SCAN and HSE06 bands of a free sheet in VASP, on 12×12 k-points (3 atoms): 87 s on 16 vCPUs (Intel Xeon).", "r²SCAN bands of a free sheet with spin–orbit coupling in VASP, on 24×24 k-points (3 atoms): 518 s on 16 vCPUs (AMD EPYC).", "r²SCAN+rVV10 relaxation of a free sheet in VASP, on 5×5 k-points (10 atoms): 875 s on 16 vCPUs (AMD EPYC).", "r²SCAN and HSE06 bands of a free sheet in VASP, on 6×6 k-points (10 atoms): 151 s on 60 vCPUs (AMD EPYC).", "r²SCAN bands of a free sheet with spin–orbit coupling in VASP, on 6×6 k-points (10 atoms): 87 s on 60 vCPUs (AMD EPYC).", "r²SCAN+rVV10 search for the stack's spacing in VASP, on 2×2 k-points (79 atoms): 2,279 s on 60 vCPUs (AMD EPYC).", "r²SCAN+rVV10 relaxation of the stack in VASP, on 2×2 k-points (79 atoms): 2,673 s on 60 vCPUs (AMD EPYC).", "r²SCAN+rVV10 energy and dipole of the stack in VASP, on 2×2 k-points (79 atoms): 1,308 s on 60 vCPUs (Intel Xeon).", "r²SCAN+rVV10 energy and dipole of the stack's lower sheet in VASP, on 2×2 k-points (39 atoms): 2,817 s on 60 vCPUs (AMD EPYC).", "r²SCAN+rVV10 energy and dipole of the stack's upper sheet in VASP, on 2×2 k-points (40 atoms): 319 s on 60 vCPUs (AMD EPYC)."]}